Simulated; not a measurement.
{"material": "amorphous Zr₅₁Nb₄₉ oxide", "family": "amorphous high-κ oxides", "design": {"base": "Zr", "second": "Nb", "second_percent": 49, "third": null, "third_percent": 0, "fourth": null, "fourth_percent": 0, "nitrogen": 0}, "nominal_atomic_percent": {"Nb": 15.1, "O": 69.18, "Zr": 15.72}, "method": "One cell of this glass, which learned potentials quenched from the melt and DFT then relaxed. One cell's values scatter about the glass's. Springs kept the hot anions from pairing. So fast a quench leaves more disorder than a real glass has, and the composition may really crystallise or unmix. VASP then calculated the cells in r²SCAN+rVV10 at one k-point, without spin. A cell counts as relaxed if no force is over 0.15 eV/Å. A learned potential proposes how the ions follow a strain or a field, and directions in which it slides are pinned. That can leave one cell's modulus a fifth too high. The moduli are Voigt's averages, an upper bound. Neighbours are counted within 1.32 times the cation's usual distance to its three nearest anions, and their means are over the cations. The mean bond length averages each kind of bond's median. The formation energy is from the elements' crystals and molecules, whose runs had their own cutoff and k-meshes, with no correction. The electrons' responses are plain r²SCAN's. The spectrum is of independent electrons on a finer mesh, with the empty bands raised by HSE06's shift. Tauc's line is fitted where α is 30,000 to 200,000 per cm, and no gap is given where it ends well below the cells' lowest transitions. The index is at 633 nm, from ε∞ in a finite field, with that spectrum's dispersion.", "check_against_measurements": {"summary": "Against measurements on dense films and bulk glasses of oxides and oxynitrides, this method's mean error, and its root-mean-square error in a change, were: density 1% low and 5% (45 cases); Young's modulus 18% low and 21% (29 cases); index 1% high and 3% (34 cases); dielectric constant κ 3% low and 37% (76 cases); Tauc gap 13% low and 23% (31 cases, and 1 with no value). Over amorphous materials of all sorts, they were 1% high and 2% for 50 bond lengths, and 1% high and 13% for 53 coordination numbers. No formation energy or thermal conductivity was compared.", "properties": {"density": {"bar": "met", "least_change_taken_as_resolved": "12%"}, "Young's modulus": {"bar": "missed, with an error in a change of 21% (23% among films), against a bar of 11% and 64% for predicting no change", "least_change_taken_as_resolved": "26%"}, "refractive index": {"bar": "missed, with an error in a change of 4.1% among films, against a bar of 3.5% and 19% for predicting no change", "least_change_taken_as_resolved": "7%"}, "dielectric constant κ": {"bar": "missed, with an error in a change of 37% (45% among films), against a bar of 15% and 90% for predicting no change", "least_change_taken_as_resolved": "57%"}, "Tauc gap": {"bar": "missed, with an error in a change of 23%, against a bar of 9% and 39% for predicting no change", "least_change_taken_as_resolved": "26%"}, "mean bond length": {"bar": "missed, with an error in a change of 2.7% among films, against a bar of 2% and 22% for predicting no change", "least_change_taken_as_resolved": "4%"}, "mean coordination number": {"bar": "missed, with an error in a change of 13% (15% among films), against a bar of 10% and 69% for predicting no change", "least_change_taken_as_resolved": "17%"}}}, "known_limit": "In the comparison with measurements, five of nine films with much La or Zr had a calculated κ of 1.6 to 1.8 times the measured one, though two of LaLuO₃ had a third too little. So a rise in κ that comes from adding either may not be real.", "atoms_in_the_cell": {"Nb": 16, "O": 72, "Zr": 16}, "density_g_per_cm3": 4.92, "youngs_modulus_gpa": 109.159, "mean_coordination": 6.375, "mean_bond_length_angstrom": 2.072, "formation_energy_ev_per_atom": -3.213, "static_dielectric_constant": 24.621, "refractive_index": 2.211, "tauc_gap_ev": 4.215, "bulk_modulus_gpa": 103.308, "shear_modulus_gpa": 41.227, "electronic_dielectric_constant": 4.666, "hse06_gap_between_levels_at_gamma_ev": 4.14, "failures": [], "structure_from_the_learned_potential": {"cubic_cell_side_angstrom": 11.131, "positions_angstrom": {"Nb": [[5.635, 8.108, 2.49], [2.496, 5.679, 6.608], [10.837, 1.165, 3.056], [10.067, 8.862, 1.589], [10.943, 3.457, 6.154], [9.775, 9.254, 8.556], [2.736, 0.968, 7.028], [0.806, 11.109, 9.845], [6.0, 2.198, 0.709], [2.984, 4.263, 1.047], [4.115, 3.581, 8.996], [1.955, 10.285, 4.013], [1.206, 7.48, 10.264], [8.024, 5.404, 4.615], [4.402, 7.111, 10.985], [7.85, 8.355, 6.271]], "O": [[8.46, 9.762, 4.892], [3.063, 7.987, 10.018], [2.977, 10.588, 5.714], [7.998, 9.579, 1.146], [6.846, 6.451, 6.2], [8.447, 9.958, 7.251], [6.372, 7.147, 1.009], [4.213, 8.461, 4.016], [3.39, 6.183, 4.895], [7.961, 5.156, 2.843], [10.052, 1.937, 1.464], [9.519, 4.382, 10.238], [0.207, 2.755, 4.001], [4.819, 5.547, 9.87], [0.507, 7.923, 0.81], [9.796, 4.621, 4.881], [2.013, 10.98, 8.275], [2.651, 5.931, 0.169], [1.339, 3.316, 1.438], [4.54, 1.301, 6.087], [9.016, 7.335, 1.218], [1.313, 0.374, 2.44], [0.896, 1.771, 10.191], [7.027, 3.931, 5.146], [10.336, 4.729, 1.526], [7.38, 1.981, 7.733], [1.646, 8.566, 4.771], [4.719, 3.662, 1.457], [4.345, 6.629, 7.258], [5.694, 3.088, 9.985], [10.852, 9.487, 6.445], [6.136, 9.853, 3.239], [7.74, 6.183, 10.207], [8.373, 9.988, 9.791], [5.297, 4.015, 7.454], [2.201, 10.47, 10.915], [9.416, 1.869, 10.131], [2.333, 5.183, 2.719], [0.368, 6.028, 9.567], [3.72, 1.876, 8.4], [9.74, 7.505, 7.296], [8.895, 7.216, 4.995], [6.589, 0.845, 4.789], [9.254, 1.083, 4.276], [4.531, 1.064, 0.822], [2.679, 4.62, 8.117], [0.382, 0.048, 4.699], [0.546, 6.481, 3.863], [5.704, 7.886, 9.793], [6.353, 6.929, 3.808], [10.503, 8.649, 3.293], [0.595, 8.888, 9.177], [2.957, 3.413, 10.502], [7.261, 1.197, 1.832], [1.204, 6.916, 6.825], [10.486, 11.029, 8.433], [5.996, 9.044, 5.956], [2.255, 9.141, 2.429], [7.466, 3.612, 0.508], [1.457, 4.492, 5.54], [1.442, 2.143, 6.578], [10.507, 4.524, 7.54], [3.682, 0.001, 3.379], [7.021, 1.186, 10.494], [4.081, 6.97, 1.916], [9.637, 10.809, 2.279], [10.584, 10.41, 0.012], [9.566, 7.807, 9.873], [7.474, 7.793, 8.156], [9.968, 1.969, 6.582], [7.795, 4.773, 8.228], [4.721, 9.154, 0.928]], "Zr": [[9.465, 5.952, 8.808], [10.823, 3.099, 0.045], [8.452, 5.327, 0.862], [0.43, 4.602, 3.131], [7.825, 11.014, 3.346], [10.951, 7.743, 5.456], [9.771, 11.118, 6.036], [6.199, 6.15, 8.385], [7.837, 2.966, 9.45], [7.597, 8.237, 10.639], [5.051, 7.225, 5.463], [3.414, 10.59, 1.298], [5.005, 10.705, 4.891], [2.455, 7.22, 3.3], [8.692, 0.339, 0.245], [6.226, 2.501, 6.316]]}}, "structure_relaxed_by_dft": {"cubic_cell_side_angstrom": 11.142, "positions_angstrom": {"Nb": [[5.647, 8.134, 2.482], [2.493, 5.683, 6.604], [10.857, 1.164, 3.052], [10.08, 8.872, 1.585], [10.967, 3.457, 6.155], [9.798, 9.251, 8.562], [2.745, 0.972, 7.041], [0.824, 11.102, 9.843], [6.018, 2.2, 0.712], [2.979, 4.259, 1.056], [4.12, 3.605, 9.009], [1.965, 10.291, 4.038], [1.223, 7.473, 10.292], [8.028, 5.413, 4.615], [4.4, 7.106, 11.003], [7.862, 8.36, 6.279]], "O": [[8.471, 9.769, 4.916], [3.076, 8.013, 10.046], [2.987, 10.594, 5.728], [8.002, 9.596, 1.15], [6.855, 6.47, 6.215], [8.451, 9.968, 7.27], [6.382, 7.159, 1.01], [4.222, 8.474, 4.012], [3.384, 6.2, 4.891], [7.968, 5.166, 2.842], [10.083, 1.929, 1.459], [9.523, 4.393, 10.242], [0.19, 2.758, 4.006], [4.822, 5.543, 9.877], [0.521, 7.92, 0.821], [9.8, 4.633, 4.888], [2.015, 10.98, 8.278], [2.65, 5.949, 0.163], [1.336, 3.309, 1.459], [4.562, 1.278, 6.125], [9.02, 7.349, 1.209], [1.348, 0.387, 2.454], [0.89, 1.759, 10.183], [7.015, 3.952, 5.146], [10.338, 4.723, 1.523], [7.399, 1.989, 7.745], [1.649, 8.57, 4.783], [4.714, 3.678, 1.456], [4.357, 6.625, 7.252], [5.696, 3.08, 9.992], [10.868, 9.489, 6.478], [6.162, 9.853, 3.256], [7.748, 6.197, 10.21], [8.388, 10.002, 9.799], [5.285, 4.003, 7.456], [2.197, 10.459, 10.934], [9.416, 1.884, 10.149], [2.32, 5.211, 2.699], [0.379, 6.03, 9.579], [3.691, 1.899, 8.42], [9.733, 7.51, 7.291], [8.898, 7.229, 4.991], [6.612, 0.838, 4.81], [9.282, 1.073, 4.275], [4.533, 1.082, 0.844], [2.678, 4.637, 8.119], [0.373, 0.018, 4.692], [0.538, 6.494, 3.864], [5.698, 7.887, 9.804], [6.355, 6.936, 3.806], [10.514, 8.658, 3.293], [0.597, 8.888, 9.195], [2.925, 3.452, 10.506], [7.271, 1.206, 1.85], [1.204, 6.926, 6.829], [10.492, 11.038, 8.448], [6.003, 9.047, 5.962], [2.259, 9.161, 2.437], [7.46, 3.626, 0.511], [1.458, 4.499, 5.518], [1.45, 2.14, 6.565], [10.524, 4.536, 7.536], [3.697, 11.135, 3.396], [7.023, 1.18, 10.52], [4.085, 6.982, 1.911], [9.654, 10.82, 2.274], [10.595, 10.402, 0.005], [9.574, 7.812, 9.875], [7.481, 7.82, 8.181], [9.982, 1.974, 6.573], [7.798, 4.784, 8.234], [4.731, 9.18, 0.957]], "Zr": [[9.485, 5.948, 8.816], [10.844, 3.104, 0.029], [8.46, 5.34, 0.865], [0.424, 4.608, 3.135], [7.841, 11.032, 3.352], [10.966, 7.744, 5.455], [9.788, 11.125, 6.065], [6.212, 6.172, 8.393], [7.834, 2.977, 9.462], [7.596, 8.253, 10.631], [5.055, 7.228, 5.455], [3.407, 10.623, 1.312], [5.014, 10.705, 4.912], [2.45, 7.234, 3.292], [8.713, 0.328, 0.239], [6.245, 2.494, 6.315]]}}, "run_times": ["melt and quench on the learned potential PET-MAD-S 1.6 (with VASP's single points, to correct its pressure), 6 runs (97 to 104 atoms): 6,496 to 9,481 s each on 4 vCPUs (AMD EPYC).", "r²SCAN+rVV10 relaxation in VASP, 6 runs (97 to 104 atoms): 423 to 1,156 s each on 16 vCPUs (AMD EPYC, Intel Xeon).", "r²SCAN response to a field in VASP, 4 runs (97 to 104 atoms): 2,808 to 4,206 s each on 16 vCPUs (AMD EPYC).", "r²SCAN+rVV10 force constants in VASP, 4 runs (97 to 104 atoms): 559 to 879 s each on 16 vCPUs (AMD EPYC, Intel Xeon).", "r²SCAN+rVV10 elastic constants in VASP, 6 runs (97 to 104 atoms): 900 to 1,486 s each on 16 vCPUs (AMD EPYC, Intel Xeon).", "HSE06 levels in VASP, 4 runs (97 to 104 atoms): 270 to 340 s each on 16 vCPUs (AMD EPYC, Intel Xeon).", "r²SCAN optical spectrum in VASP, 4 runs (97 to 104 atoms): 710 to 1,347 s each on 16 vCPUs (AMD EPYC)."]}